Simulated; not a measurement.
{"formula": "Tl2Pb2O3", "space_group": "C2/c", "property": "Bader charges", "method": {"name": "r²SCAN, with Bader's analysis of the density", "program": "our DFT code", "known_error": "In our tests on over 100 crystals, our DFT code's and VASP's mean charges of an element differed by 0.01 e in the median, and by about 0.3 e at most, in perchlorates, where our DFT code's match a calculation with all the electrons."}, "notes": ["A Bader charge is not an oxidation state: in a salt it's usually smaller, and in an alloy it also counts how the atoms share the space.", "Our own script averages the atoms' charges, and gives any maximum of the density on a bond between two like atoms of a non-metal or metalloid to those atoms.", "The values leave out spin–orbit coupling.", "The remaining notes are on the crystal's structure and ground state.", "The gap in r²SCAN is typically 20 to 30% too narrow, by our tests."], "caution": "The crystal's structure or ground state is in some doubt; see the notes after the results.", "structure": {"cell": {"a": 13.201, "b": 8.156, "c": 5.923, "beta": 95.74}, "sites": [["Tl", "8f", 0.134, 0.1327, -0.0457], ["Pb", "8f", 0.1162, 0.3801, 0.4683], ["O", "4e", 0, 0.52, 0.25], ["O", "8f", 0.1925, 0.397, 0.1081]], "relaxed_in": "r²SCAN", "starting_structure": "a calculated one from the Open Quantum Materials Database"}, "values": {"mean_charges_e": {"Tl": 0.6, "Pb": 1.22, "O": -1.21}, "mean_basin_volumes_Å3": {"Tl": 31.8, "Pb": 25.7, "O": 14.5}}, "ground_state": {"method": "r²SCAN", "program": "our DFT code", "energy_above_hull_meV_per_atom": 24, "magnetic_order": "none"}, "notes_on_the_results": {"notes": ["The remaining notes are on the crystal's structure and ground state.", "The crystal's relaxation moved far from the starting structure."]}, "run_times": {"this_property": ["Our DFT code, r²SCAN single point with Bader charges (14 atoms, 147 k-points): 13 s on 16 vCPUs (Intel Xeon)."]}}